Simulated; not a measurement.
{"formula": "Mg3TeO6", "space_group": "R-3", "property": "point defect", "of": {"defect": "interstitial O"}, "method": {"name": "r²SCAN supercell at one k-point, searched from several starting structures in PBEsol, relaxed in VASP, given its energies by single points in our DFT code, corrected for its size, and set against HSE06's band edges", "program": "VASP 6.6.1 for the supercells' structures, with our DFT code for their energies, our DFT code for the band edges and the permittivity, and pydefect 0.10.1 for the correction", "known_error": "This sort of defect wasn't checked systematically, but donors' levels deeper than 0.1 eV were 0.4 eV from measured ones on average, and anion vacancies' 0.6 eV; formation energies were 0.5 eV off for Schottky and Frenkel pairs, nearly all in halides, and a like calculation of neutral oxygen vacancies was 0.8 eV off. All those tests but the oxygen vacancies' had VASP's energies for the supercells, and not our DFT code's. The cells weren't relaxed again in our DFT code, which would usually change the energies only slightly. A capture's relaxation and emission peak are more sensitive to that."}, "notes": ["Charges from +2 to −2 were calculated, in a supercell of 80 atoms whose images lie 10.3 Å apart. There, at one mean-value k-point, away from Γ, VASP relaxed 20 defect structures with PBEsol, and then, with r²SCAN, the best at each charge that the defect held. A relaxation stops, often at its first step in the second functional, once it is predicted to gain under 4 meV more in the first or 8 meV in the second, and that gain is counted. One that runs out of steps may have up to 50 meV left. The size correction (after Kumagai and Oba) uses a static permittivity of 7.6 to 9.2 by axis.", "O₂ is taken as no richer than at 1000 K and 1 bar, and all else is at 0 K.", "The remaining notes are on the crystal's structure and ground state.", "The gap in r²SCAN is typically 20 to 30% too narrow, by our tests."], "caution": "Some of these results are doubtful; see the notes after them.", "structure": {"cell": {"a": 8.6, "c": 10.323}, "sites": [["Mg", "18f", 0.0404, 0.2654, 0.2111], ["Te", "3a", 0, 0, 0], ["Te", "3b", 0, 0, 0.5], ["O", "18f", 0.025, 0.1857, 0.8844], ["O", "18f", 0.0291, 0.2017, 0.4006]], "relaxed_in": "r²SCAN", "starting_structure": "a calculated one from the Materials Project"}, "values": {"host_band_gap_eV": 5.1, "stable_charges": [2, 1, 0, -2], "transition_levels": [{"charges": "+2/+1", "above_valence_band_eV": 0.59, "below_conduction_band_eV": 4.51}, {"charges": "+1/0", "above_valence_band_eV": 1.37, "below_conduction_band_eV": 3.73}, {"charges": "0/-2", "above_valence_band_eV": 3.45, "below_conduction_band_eV": 1.65}], "formation_energy_with_fermi_level_at_valence_band_top_eV": {"+2": 1.36, "+1": 1.96, "0": 3.32, "-1": 7.22, "-2": 10.22}, "formation_energy_with_fermi_level_in_mid_gap_eV": 3.32, "growth_for_these_energies": {"favours_the_defect": "most", "chemical_potentials_from_elements_at_0_K_eV": {"O": -1.1}, "in_equilibrium_with": ["O₂ gas at 1000 K and 1 bar"]}, "opposite_growth": {"chemical_potentials_from_elements_at_0_K_eV": {"O": -1.84}, "in_equilibrium_with": ["elemental Te", "solid MgO from the Materials Project"], "adds_to_formation_energy_eV": 0.74}, "unpaired_electrons": {"+2": 0, "+1": 1, "0": 0, "-2": 0}, "capture_of_a_carrier": {"charge_before": -2, "captures": "hole", "zero_phonon_line_eV": 3.0, "relaxation_energy_eV": null, "mean_phonon_energy_meV": null, "huang_rhys_factor": null, "classical_barrier_to_nonradiative_capture_eV": null, "emission_peak_if_radiative_eV": null, "emission_width_at_300_K_eV": null}}, "ground_state": {"method": "r²SCAN", "program": "our DFT code", "energy_above_hull_meV_per_atom": 0, "magnetic_order": "none"}, "notes_on_the_results": {"notes": ["Aligned by the mean electrostatic potential, HSE06's valence-band top lies 0.86 eV below r²SCAN's, and its conduction-band bottom 0.29 eV above r²SCAN's, whose gap is 3.95 eV with the supercell's settings. These values leave out spin–orbit coupling, which hardly changes the ground state's gap. Unless it is said below, a deep level stays put while those edges move, so its depth changes by that edge's shift.", "The formation energies and levels are from single points in our DFT code with r²SCAN, at the same k-point, on the structures that VASP relaxed: the perfect cell's and the defect's at charges of +2, +1, 0, −1 and −2. The elements' energies are our DFT code's too, as the chemical potentials are. The structures, the spins, the orbitals that decide which states count and the relaxation that follows a capture are VASP's. So are r²SCAN's own gap and band edges above, and the energy by which the perfect crystal traps a carrier, which therefore compares only roughly with the energies here.", "The level (0/−2) takes more than one electron at once (negative U), and there the charge −1 lies 0.45 eV higher.", "At a charge of −2, it has 1 Te at 1.98 Å, 3 Mg at 2.00 Å and 3 O at 2.36 Å. At a charge of 0, it has 1 O at 1.50 Å. At a charge of +1, with one unpaired electron and 72% of the atoms' spin on two O, it has 1 O at 1.42 Å. At a charge of +2, it has 2 O at 1.45 Å.", "From its element at 0 K, whatever else that would form, it costs 1.10 eV less.", "At a charge of −2 the defect can capture a hole from the valence-band top, which frees 3.00 eV. The energy that the atoms then give to phonons is uncertain, since before they move the captured carrier may lie partly in a band, so it isn't given, and nor is what follows from it. Any error in HSE06's gap passes into these energies. This capture is at the level (−1/−2), 3.00 eV above the valence-band top and 2.10 eV below the conduction-band bottom. That isn't among the levels above, since the state at a charge of −1 misses being stable by 0.45 eV where it comes nearest. In that state, with one unpaired electron and 89% of the atoms' spin on two O, it has 3 Mg at 2.01 to 2.22 Å, 1 Te at 2.05 Å and 3 O at 2.06 to 2.39 Å. The hole is taken from its band's edge, though by this method it first traps itself in this crystal, by 0.80 eV, which would lower the zero-phonon line by as much.", "The level (+2/+1) lies inside r²SCAN's own valence band, and would leave the gap if it moved with that edge to HSE06's. By this method, the last hole at a charge of +2 is bound hardly more deeply, if at all, than one that traps itself in the perfect crystal, which gains 0.80 eV with its self-interaction avoided. So it may belong or pass to the host, and that charge may not be stable. Each charge's spin was chosen at a k-point that splits degenerate levels, and in PBEsol unless another came close there, so a higher one may be the true one. Only its likeliest places were calculated, so a lower one may have been missed. Only the nearest neighbours are listed, so longer bonds may be left out. HSE06 often makes so wide a gap too narrow, by a few tenths of an eV or, in the widest, by over 2 eV, so levels may lie further from one edge or both than is given, and one just inside the true gap may be missed. The edges' error also passes into the formation energies of charged states, and of those with a shallow or localised carrier.", "The remaining notes are on the crystal's structure and ground state.", "Learned potentials relaxed some other structures of this formula and put them higher, and DFT didn't calculate them, so one may still be lower."]}, "run_times": {"this_property": ["Our DFT code, r²SCAN single point, 7 runs: from 5 s (20 atoms, 54 k-points) to 1.7 min (81 atoms, 1 k-point, spin-polarised, charged cell) on 4 vCPUs, summing to 6.4 min.", "Our DFT code, HSE06 single point with band energies (20 atoms, 3×3×3 k-mesh, bands at 2 k-points): 34 s on 16 vCPUs (AMD EPYC).", "Our DFT code, r²SCAN single point with band energies (20 atoms, 108 k-points, bands at 4 k-points): 10 s on 4 vCPUs (AMD EPYC).", "Our DFT code, r²SCAN DFPT Γ-point phonons, permittivity and Born charges with their ground state (20 atoms, 54 k-points, further k-points of its own for the field's response): 30 s on 16 vCPUs (AMD EPYC).", "pydefect, finite-size charge corrections, 19 runs: 2 to 3 s each on 4 vCPUs, summing to 48 s.", "Its runs, timed or not, include those on the perfect crystal, and any on an element, but not those behind its hull of competing phases."]}}